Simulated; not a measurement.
{"formula": "Pr2BiN", "space_group": "P4/nmm", "property": "Seebeck coefficient against doping and temperature", "of": {"carriers": "electrons"}, "method": {"name": "Boltzmann equation at a constant relaxation time, on HSE06's bands without spin–orbit coupling, as our own script fitted them to its levels and r²SCAN's", "program": "Our DFT code and BoltzTraP2 26.3.1", "known_error": "In our tests on five undoped semimetals at 300 K, it had the wrong sign in two, and missed the measured coefficients by 8 to 79 μV/K, while it gave another, Fe₂VAl, a false gap of about 1 eV. In later tests with our DFT code on ScAs and WSi₂, whose bands overlap by over 1 eV, it had the right signs, and missed their small coefficients by up to 7 μV/K. Our only test on a doped crystal whose bands overlap by over 0.1 eV in r²SCAN was Cu₃SbSe₄, which is really a semiconductor, and there it missed measured coefficients by up to 370 μV/K. Those tests were with spin–orbit coupling."}, "notes": ["BoltzTraP2 interpolated the bands from 509 k-points that symmetry leaves distinct, and misses further points near the edges by about 5 meV.", "Each mass is that of one parabolic band with as many electrons and the same conductivity or Seebeck coefficient. Those are of the electrons alone, and count the undoped crystal's own among them.", "While one sign of carrier conducts, the coefficient depends on how the relaxation time changes with energy, and not on its length. The second set of values has scattering in proportion to the density of states, which in doped crystals missed measurements by more, nearly always falling short, and sometimes had the wrong sign. Among undoped semimetals it had the measured sign in CoSi, NbP, NbAs, TaAs and ScAs, but on r²SCAN's bands not in Fe₂VAl.", "Doping only moves the Fermi level in the static crystal's bands, which is crude at 10²¹ per cm³. Phonon drag and polarons are left out, and whether the crystal can be so doped or so heated isn't calculated.", "The remaining notes are on the crystal's structure and ground state.", "Pr is calculated as trivalent, with its 4f electrons held in the core, so their moment and levels are left out. Its PAW file is pslibrary's, regenerated with an added f projector that was set by agreement with VASP.", "The ground state's values with spin–orbit coupling are our DFT code's without it, plus the changes that VASP finds in r²SCAN, since our DFT code can't add it with our PAW files that hold 4f electrons in the core."], "caution": "Some of these results are doubtful; see the notes after them.", "values": {"net_doping_per_cm3": [1e+18, 1e+19, 1e+20, 1e+21], "seebeck_coefficient_microvolt_per_K": {"300 K": [-1, -2, -8, -20], "600 K": [9, 7, -11, -40], "900 K": [17, 14, -6, -59]}, "seebeck_coefficient_with_scattering_by_density_of_states_microvolt_per_K": {"300 K": [-8, -9, -22, -6], "600 K": [-10, -11, -24, -13], "900 K": [-11, -12, -23, -21]}, "seebeck_coefficient_by_axis_microvolt_per_K": {"a": {"300 K": [-41, -40, -35, -19], "600 K": [-48, -49, -57, -39], "900 K": [-44, -45, -59, -59]}, "c": {"300 K": [80, 82, 98, -39], "600 K": [123, 124, 140, -77], "900 K": [145, 146, 159, -68]}}, "conductivity_over_relaxation_time_1e18_per_ohm_m_s": {"300 K": [21, 21, 21, 60], "600 K": [24, 24, 24, 60], "900 K": [28, 28, 28, 61]}, "conductivity_over_relaxation_time_by_axis_1e18_per_ohm_m_s": {"a": {"300 K": [21, 21, 26, 88], "600 K": [24, 24, 28, 88], "900 K": [29, 29, 32, 88]}, "c": {"300 K": [21, 20, 13, 4.0], "600 K": [24, 23, 17, 4.8], "900 K": [27, 27, 21, 6.3]}}, "undoped_seebeck_coefficient_microvolt_per_K": {"300 K": -1, "600 K": 9, "900 K": 17}, "undoped_seebeck_coefficient_with_scattering_by_density_of_states_microvolt_per_K": {"300 K": -8, "600 K": -10, "900 K": -11}, "undoped_seebeck_coefficient_by_axis_microvolt_per_K": {"a": {"300 K": -41, "600 K": -48, "900 K": -43}, "c": {"300 K": 80, "600 K": 123, "900 K": 145}}, "undoped_conductivity_over_relaxation_time_1e18_per_ohm_m_s": {"300 K": 21, "600 K": 24, "900 K": 28}, "undoped_conductivity_over_relaxation_time_by_axis_1e18_per_ohm_m_s": {"a": {"300 K": 21, "600 K": 24, "900 K": 29}, "c": {"300 K": 21, "600 K": 24, "900 K": 27}}, "undoped_carriers_of_each_sign_per_cm3": {"300 K": 1e+20, "600 K": 1.3e+20, "900 K": 1.7e+20}, "fermi_level_above_the_conduction_band_bottom_eV": {"300 K": [0.14, 0.14, 0.17, 0.51], "600 K": [0.14, 0.14, 0.18, 0.51], "900 K": [0.14, 0.15, 0.18, 0.5]}, "conductivity_mass_in_electron_masses": {"300 K": [0.25, 0.25, 0.27, 0.47], "600 K": [0.29, 0.29, 0.31, 0.47], "900 K": [0.33, 0.33, 0.35, 0.47]}, "seebeck_mass_in_electron_masses": {"300 K": [0.59, 0.58, 0.52, 0.65], "600 K": [0.55, 0.55, 0.54, 0.67], "900 K": [0.57, 0.57, 0.57, 0.7]}, "highest_power_factor_over_relaxation_time_1e10_W_per_m_K2_s": {"300 K": 2.7, "600 K": 9.6, "900 K": 21}, "doping_at_that_power_factor_per_cm3": {"300 K": 5e+20, "600 K": 1e+21, "900 K": 1e+21}, "seebeck_coefficient_at_that_power_factor_microvolt_per_K": {"300 K": -28, "600 K": -40, "900 K": -59}, "overlap_of_these_bands_eV": 0.22}, "structure": {"origin_choice": 2, "cell": {"a": 4.751, "c": 9.429}, "sites": [["Pr", "2a", 0.75, 0.25, 0], ["Pr", "2c", 0.25, 0.25, 0.3272], ["Bi", "2c", 0.25, 0.25, 0.6951], ["N", "2c", 0.25, 0.25, 0.0835]], "relaxed_in": "r²SCAN+rVV10", "starting_structure": "a calculated one from the Materials Project"}, "ground_state": {"method": "r²SCAN+rVV10", "program": "our DFT code", "energy_above_hull_meV_per_atom": 7, "magnetic_order_without_4f_moments": "none"}, "notes_on_the_results": {"notes": ["The bands are r²SCAN's, corrected by a fit to HSE06's own levels at 88 k-points. Near the edges the fit misses a point that is left out of it by about 25 meV, on average.", "The bands have an overlap of 0.22 eV, against an overlap of 0.36 eV in r²SCAN. A narrow gap or an overlap can change much with the method, and these results with it. The 4f electrons of Pr are held in the core. That leaves out their moments, which would scatter the carriers, and their levels, which may lie in the gap and trap them.", "Within 0.3 eV of their bottom, the conduction bands have minima at Z (one valley). Near the valence band's top the fit misses one of HSE06's own levels by 70 meV. Near the conduction band's bottom the fit misses one of HSE06's own levels by 66 meV, so a valley there may be only the fit's, and the electrons' masses and coefficients may be well off. Valleys with a barrier of under 15 meV between them count as one.", "These bands leave out spin–orbit coupling, which our DFT code can't give with the PAW files that we made to hold 4f in the core. It would change the coefficient wherever it splits or moves a band's edge. In VASP's r²SCAN, the bands have an overlap of 0.29 eV with it, and an overlap of 0.35 eV without.", "If the real crystal has a gap, even HSE06 may leave it too narrow or closed, since the structure was relaxed without one, which can move the bonds that set it.", "The undoped crystal's own electrons and holes change the coefficient by 10 μV/K or more up to 10²⁰ per cm³ at 300 K, up to 10²⁰ at 600 K and up to 10²⁰ at 900 K, and the second set's often at heavier doping and lower temperature too. Those values, of which some even have their sign reversed, hang on the overlap, and on giving electrons and holes the same relaxation time.", "The undoped values hang on the overlap, and the coefficient above all on the assumption that electrons and holes have the same relaxation time. At 600 and 900 K the two sets disagree even in its sign, so the bands alone don't settle it.", "The values without an axis are for grains of all orientations side by side. It can conduct under 5% as well along c as it does at best, so the coefficient there is of little use, and a few carriers of the other sign can set it.", "The highest power factor is sought among the dopings of 10¹⁷ to 10²¹ per cm³ that give the coefficient the carriers' own sign, and leave the Fermi level within 0.5 eV of the overlap. At 600 and 900 K it is still rising at one of those limits. At 300, 600 and 900 K its coefficient is under 100 μV/K in size, so the carriers' own conduction of heat would leave a poor thermoelectric.", "The remaining notes are on the crystal's structure and ground state.", "The ground state's bands, in r²SCAN+rVV10, touch or overlap only slightly, and that functional can close a real gap."]}, "run_times": {"this_property": ["Our DFT code, r²SCAN single point, 2 runs (8 atoms): 8 s (75 k-points) and 25 s (432 k-points) on 4 vCPUs (Intel Xeon).", "Our DFT code, r²SCAN single point with band energies, 4 runs (8 atoms): from 8 s (192 k-points, bands at 121 k-points) to 18 s (216 k-points, bands at 222 k-points) on 16 vCPUs (Intel Xeon), summing to 45 s.", "Our DFT code, r²SCAN single point with band energies, 7 runs (8 atoms): from 14 s (216 k-points, bands at 4 k-points) to 36 s (216 k-points, bands at 98 k-points) on 4 vCPUs (Intel Xeon), summing to 2.4 min.", "Gaussian-process model of a hybrid's correction to the bands, 5 runs: 2 to 3 s each on 4 vCPUs, summing to 12 s.", "Our DFT code, HSE06 single point with band energies, 4 runs (8 atoms, 75 k-points, light settings): from 4.1 min (bands at 18 k-points) to 9.3 min (bands at 22 k-points) on 16 vCPUs (Intel Xeon), summing to 26 min.", "BoltzTraP2, band interpolation and Boltzmann transport (8 atoms, 8 bands, 509 irreducible k-points): 10 s on 4 vCPUs (Intel Xeon).", "BoltzTraP2, band interpolation and search for valleys (8 atoms, 8 bands, 509 irreducible k-points): 11 s on 4 vCPUs (Intel Xeon).", "Together these used 7.3 vCPU-hours."]}}